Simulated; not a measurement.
{"formula": "PbCdOCl2", "space_group": "P2_1/c", "property": "Bader charges", "method": {"name": "r²SCAN, with Bader's analysis of the density", "program": "our DFT code", "known_error": "In our tests on over 100 crystals, our DFT code's and VASP's mean charges of an element differed by 0.01 e in the median, and by about 0.3 e at most, in perchlorates, where our DFT code's match a calculation with all the electrons."}, "notes": ["A Bader charge is not an oxidation state: in a salt it's usually smaller, and in an alloy it also counts how the atoms share the space.", "Our own script averages the atoms' charges, and gives any maximum of the density on a bond between two like atoms of a non-metal or metalloid to those atoms.", "The values leave out spin–orbit coupling.", "The remaining notes are on the crystal's structure and ground state.", "The gap in r²SCAN is typically 20 to 30% too narrow, by our tests.", "With spin–orbit coupling a gap in r²SCAN is usually too narrow, so it needn't be nearer the real one than the gap without."], "structure": {"cell": {"a": 6.37, "b": 12.135, "c": 5.972, "beta": 95.63}, "sites": [["Pb", "4e", 0.1719, 0.1444, 0.3228], ["Cd", "4e", 0.4676, 0.6514, 0.6263], ["O", "4e", 0.3518, 0.2456, 0.5933], ["Cl", "4e", 0.0892, 0.6565, 0.7091], ["Cl", "4e", 0.3792, 0.5389, 0.2353]], "relaxed_in": "r²SCAN", "starting_structure": "a calculated one from the Open Quantum Materials Database"}, "values": {"mean_charges_e": {"Pb": 1.35, "Cd": 1.24, "O": -1.22, "Cl": -0.68}, "mean_basin_volumes_Å3": {"Pb": 25.5, "Cd": 17.0, "O": 13.7, "Cl": 29.3}}, "ground_state": {"method": "r²SCAN", "program": "our DFT code", "energy_above_hull_meV_per_atom": 1, "magnetic_order": "none"}, "run_times": {"this_property": ["Our DFT code, r²SCAN single point with Bader charges (20 atoms, 84 k-points): 24 s on 16 vCPUs (AMD EPYC)."]}}